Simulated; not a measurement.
{"series": "Ions by the loss of Cp from TiCp(NMe2)ₙ, in the gas", "what_changes": "the number of NMe2 ligands, n", "about": "These values are gathered from the members' own records, and the series may have further members that aren't given here. A pair of members is compared in the methods that have both. The methods disagree on it if two put it in opposite orders, each by more than any stated margin, and it's otherwise too close to tell if one is within that margin. Signs are counted likewise. A percentage is null where the mean size is within the margin. Agreement between methods doesn't show that they're right.", "quantities": [{"quantity": "the threshold at 0 K of dissociative attachment, with the electron on what is lost, in eV", "methods_and_checks": ["A threshold is the least energy that an electron has to bring for the parts at rest, with no barrier or resonance calculated, and a negative one means that the step gives out energy. Single points in PySCF, in a triple-zeta basis with diffuse functions (quadruple zeta for CCSD(T)), on ωB97X-D3(BJ) structures, with a shared spin–orbit shift and, unless the value is vertical, zero-point energy. A member may never have been made. Each ion has the lowest form that any start reached. Other isomers weren't searched for, and may lie lower. Thresholds of attachment aren't checked against measurements."], "members": [{"member": "e⁻ + TiCp → Ti + Cp⁻", "note": "The methods disagree on the spin of Ti: the quintet is lower in r²SCAN-D4, by up to 0.37 eV. The relaxed Ti is taken as the triplet in every method. The doublet of TiCp lies too close to its quartet to be sure of its spin.", "ωB97M-V": 1.6, "PBE0-D3(BJ)": 2.06, "r²SCAN-D4": 2.38, "B2GP-PLYP-D3(BJ)": 1.66, "CCSD(T)": 1.79}, {"member": "e⁻ + TiCp(NMe2) → Ti(NMe2) + Cp⁻", "note": "The doublet of Ti(NMe2) lies too close to its quartet to be sure of its spin.", "ωB97M-V": 2.59, "PBE0-D3(BJ)": 2.52, "r²SCAN-D4": 2.51, "B2GP-PLYP-D3(BJ)": 2.62, "CCSD(T)": 2.81}, {"member": "e⁻ + TiCp(NMe2)3 → Ti(NMe2)3 + Cp⁻", "ωB97M-V": 1.49, "PBE0-D3(BJ)": 1.53, "r²SCAN-D4": 1.67, "B2GP-PLYP-D3(BJ)": 1.92}], "agreement": {"margin": 0.05, "all methods": {"on_each_member's_sign": {"agree": 3, "disagree": 0}, "on_each_pair's_order": {"agree": 2, "disagree": 1}}, "PBE0-D3(BJ) against ωB97M-V": {"on_each_member's_sign": {"agree": 3, "disagree": 0}, "on_each_pair's_order": {"agree": 3, "disagree": 0}, "mean_difference": 0.143, "mean_absolute_difference_as_percent_of_the_mean_size": 10.0, "mean_absolute_difference_in_changes_between_members_as_percent_of_their_mean_size": 48.2}, "r²SCAN-D4 against ωB97M-V": {"on_each_member's_sign": {"agree": 3, "disagree": 0}, "on_each_pair's_order": {"agree": 3, "disagree": 0}, "mean_difference": 0.293, "mean_absolute_difference_as_percent_of_the_mean_size": 18.3, "mean_absolute_difference_in_changes_between_members_as_percent_of_their_mean_size": 78.2}, "B2GP-PLYP-D3(BJ) against ωB97M-V": {"on_each_member's_sign": {"agree": 3, "disagree": 0}, "on_each_pair's_order": {"agree": 2, "disagree": 1}, "mean_difference": 0.173, "mean_absolute_difference_as_percent_of_the_mean_size": 9.2, "mean_absolute_difference_in_changes_between_members_as_percent_of_their_mean_size": 36.4}, "CCSD(T) against ωB97M-V": {"on_each_member's_sign": {"agree": 2, "disagree": 0}, "on_each_pair's_order": {"agree": 1, "disagree": 0}, "mean_difference": 0.205, "mean_absolute_difference_as_percent_of_the_mean_size": 9.8, "mean_absolute_difference_in_changes_between_members_as_percent_of_their_mean_size": 3.0}}}, {"quantity": "the threshold at 0 K of dissociative ionisation, in eV", "methods_and_checks": ["A threshold is the least energy that an electron has to bring for the parts at rest, with no barrier or resonance calculated, and a negative one means that the step gives out energy. Single points in PySCF, in a triple-zeta basis with diffuse functions (quadruple zeta for CCSD(T)), on ωB97X-D3(BJ) structures, with a shared spin–orbit shift and, unless the value is vertical, zero-point energy. A member may never have been made. Each ion has the lowest form that any start reached. Other isomers weren't searched for, and may lie lower. The check that follows covers only the members that are marked as within it. On 16 measured thresholds of dissociative ionisation (of halomethanes, three hydrides and three carbonyls), ωB97M-V is off by a mean of 0.25 eV (2.1%), which passes the limit of 3% that was set beforehand, as do its trends."], "members": [{"member": "e⁻ + TiCp → Ti⁺ + Cp + 2 e⁻", "note": "ωB97M-V is 0.70 eV from CCSD(T) for this value, so the main value is unsure. The doublet of TiCp lies too close to its quartet to be sure of its spin.", "ωB97M-V": 9.98, "PBE0-D3(BJ)": 10.2, "r²SCAN-D4": 10.18, "B2GP-PLYP-D3(BJ)": 10.31, "CCSD(T)": 10.68}, {"member": "e⁻ + TiCp(NMe2) → Ti(NMe2)⁺ + Cp + 2 e⁻", "note": "ωB97M-V is 0.35 eV from CCSD(T) for this value, so the main value is unsure. In B2GP-PLYP-D3(BJ), Ti(NMe2)⁺ slid away from the electronic state that it started in.", "ωB97M-V": 10.18, "PBE0-D3(BJ)": 10.15, "r²SCAN-D4": 10.06, "B2GP-PLYP-D3(BJ)": 10.34, "CCSD(T)": 10.54}, {"member": "e⁻ + TiCp(NMe2)3 → Ti(NMe2)3⁺ + Cp + 2 e⁻", "ωB97M-V": 9.03, "PBE0-D3(BJ)": 8.87, "r²SCAN-D4": 8.76, "B2GP-PLYP-D3(BJ)": 9.05}], "agreement": {"margin": 0.05, "all methods": {"on_each_member's_sign": {"agree": 3, "disagree": 0}, "on_each_pair's_order": {"agree": 2, "disagree": 1}}, "PBE0-D3(BJ) against ωB97M-V": {"on_each_member's_sign": {"agree": 3, "disagree": 0}, "on_each_pair's_order": {"agree": 2, "disagree": 0, "too_close_to_tell": 1}, "mean_difference": 0.01, "mean_absolute_difference_as_percent_of_the_mean_size": 1.4, "mean_absolute_difference_in_changes_between_members_as_percent_of_their_mean_size": 33.0}, "r²SCAN-D4 against ωB97M-V": {"on_each_member's_sign": {"agree": 3, "disagree": 0}, "on_each_pair's_order": {"agree": 2, "disagree": 1}, "mean_difference": -0.0633, "mean_absolute_difference_as_percent_of_the_mean_size": 2.0, "mean_absolute_difference_in_changes_between_members_as_percent_of_their_mean_size": 40.9}, "B2GP-PLYP-D3(BJ) against ωB97M-V": {"on_each_member's_sign": {"agree": 3, "disagree": 0}, "on_each_pair's_order": {"agree": 2, "disagree": 0, "too_close_to_tell": 1}, "mean_difference": 0.17, "mean_absolute_difference_as_percent_of_the_mean_size": 1.7, "mean_absolute_difference_in_changes_between_members_as_percent_of_their_mean_size": 27.0}, "CCSD(T) against ωB97M-V": {"on_each_member's_sign": {"agree": 2, "disagree": 0}, "on_each_pair's_order": {"agree": 0, "disagree": 1}, "mean_difference": 0.53, "mean_absolute_difference_as_percent_of_the_mean_size": 5.3, "mean_absolute_difference_in_changes_between_members_as_percent_of_their_mean_size": 170.0}}}, {"quantity": "the threshold at 0 K of dissociative attachment, with the electron on what remains, in eV", "methods_and_checks": ["A threshold is the least energy that an electron has to bring for the parts at rest, with no barrier or resonance calculated, and a negative one means that the step gives out energy. Single points in PySCF, in a triple-zeta basis with diffuse functions (quadruple zeta for CCSD(T)), on ωB97X-D3(BJ) structures, with a shared spin–orbit shift and, unless the value is vertical, zero-point energy. A member may never have been made. Each ion has the lowest form that any start reached. Other isomers weren't searched for, and may lie lower. Thresholds of attachment aren't checked against measurements."], "members": [{"member": "e⁻ + TiCp → Ti⁻ + Cp", "note": "ωB97M-V is 0.37 eV from CCSD(T) for this value, so the main value is unsure. The doublet of TiCp lies too close to its quartet to be sure of its spin.", "ωB97M-V": 3.33, "PBE0-D3(BJ)": 3.4, "r²SCAN-D4": 3.24, "B2GP-PLYP-D3(BJ)": 3.61, "CCSD(T)": 3.7}, {"member": "e⁻ + TiCp(NMe2) → Ti(NMe2)⁻ + Cp", "ωB97M-V": 3.6, "PBE0-D3(BJ)": 3.69, "r²SCAN-D4": 3.72, "B2GP-PLYP-D3(BJ)": 3.77, "CCSD(T)": 3.76}, {"member": "e⁻ + TiCp(NMe2)3 → Ti(NMe2)3⁻ + Cp", "note": "The singlet of Ti(NMe2)3⁻ lies too close to its triplet to be sure of its spin.", "ωB97M-V": 3.23, "PBE0-D3(BJ)": 3.19, "r²SCAN-D4": 3.35, "B2GP-PLYP-D3(BJ)": 3.79}], "agreement": {"margin": 0.05, "all methods": {"on_each_member's_sign": {"agree": 3, "disagree": 0}, "on_each_pair's_order": {"agree": 1, "disagree": 1, "too_close_to_tell": 1}}, "PBE0-D3(BJ) against ωB97M-V": {"on_each_member's_sign": {"agree": 3, "disagree": 0}, "on_each_pair's_order": {"agree": 3, "disagree": 0}, "mean_difference": 0.04, "mean_absolute_difference_as_percent_of_the_mean_size": 2.0, "mean_absolute_difference_in_changes_between_members_as_percent_of_their_mean_size": 35.1}, "r²SCAN-D4 against ωB97M-V": {"on_each_member's_sign": {"agree": 3, "disagree": 0}, "on_each_pair's_order": {"agree": 2, "disagree": 1}, "mean_difference": 0.05, "mean_absolute_difference_as_percent_of_the_mean_size": 3.2, "mean_absolute_difference_in_changes_between_members_as_percent_of_their_mean_size": 56.8}, "B2GP-PLYP-D3(BJ) against ωB97M-V": {"on_each_member's_sign": {"agree": 3, "disagree": 0}, "on_each_pair's_order": {"agree": 1, "disagree": 1, "too_close_to_tell": 1}, "mean_difference": 0.337, "mean_absolute_difference_as_percent_of_the_mean_size": 9.9, "mean_absolute_difference_in_changes_between_members_as_percent_of_their_mean_size": 105.4}, "CCSD(T) against ωB97M-V": {"on_each_member's_sign": {"agree": 2, "disagree": 0}, "on_each_pair's_order": {"agree": 1, "disagree": 0}, "mean_difference": 0.265, "mean_absolute_difference_as_percent_of_the_mean_size": 7.6, "mean_absolute_difference_in_changes_between_members_as_percent_of_their_mean_size": 77.8}}}]}